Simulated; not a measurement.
{"formula": "MnFe4SiB2", "space_group": "I4/mcm", "property": "relaxed structure and formation energy", "method": {"name": "r²SCAN", "program": "dft", "known_error": "On magnetic metals in our tests, it missed measured formation enthalpies by 0.08 eV per atom and volumes by 2% on average."}, "notes": ["A learned potential took the relaxation's first steps, and DFT finished it. No distortion of lower symmetry was looked for, except any that an order of spins or orbitals brings, so the crystal may be unstable against one.", "The hull is built from a list of measured and predicted phases of these elements, in the same method. Most of those were relaxed by a learned potential and then loosely by DFT, which in a few left the potential's cell as it was.", "In our tests the cohesive energies of 22 transition metals missed by 0.4 eV per atom on average, and a compound carries its elements' errors in proportion.", "The states at the Fermi level are averaged over about 0.1 eV.", "Our list of phases has no other structure of this formula, so none was compared.", "r²SCAN puts the magnetic metals Cr, Fe and Co too low in energy beside many of their compounds, so one that has been made can seem unstable, most of all where that element is among its competing phases. In our tests, the formation energies of CoSb, Co₂P, Zr₂Co, HfCo₂, FeGe, FeSi and Cr₃Si lay about 0.1 to 0.2 eV per atom above measured ones, but those of Pt's alloys with Cr or Fe (CrPt₃, FePt, FePt₃ and Fe₃Pt) lay about as far below.", "r²SCAN can give a metal moments that are too large, or that the real one lacks, and can choose the wrong order."], "values": {"formation_energy_eV_per_atom": -0.282, "energy_above_hull_meV_per_atom": 31, "cohesive_energy_eV_per_atom": 5.15, "band_gap_eV": 0.0, "states_at_fermi_level_per_eV_per_atom": 0.49, "unenhanced_sommerfeld_coefficient_mJ_per_K2_per_mol_of_atoms": 1.15, "density_g_per_cm3": 6.9, "volume_Å3_per_atom": 9.87, "magnetic_order": "ferromagnetic", "kind_of_order_is_decided_in_this_method": true, "net_moment_μB_per_formula_unit": 11.04, "dimensions_of_bonding": 3, "is_polar": false, "nearest_neighbours_Å": {"B–B": 1.88, "Fe–B": 2.15, "Mn–B": 2.22, "Fe–Si": 2.36}, "neighbours": {"Mn": "4 B at 2.22 Å, 8 Fe at 2.51 Å and 2 Si at 2.56 Å", "Fe": "3 B (2 at 2.15 and 1 at 2.20 Å), 2 Si at 2.36 Å, 2 Mn at 2.51 Å and 9 Fe at 2.61 to 2.93 Å", "Si": "8 Fe at 2.36 Å and 2 Mn at 2.56 Å", "B": "1 B at 1.88 Å, 6 Fe (4 at 2.15 and 2 at 2.20 Å) and 2 Mn at 2.22 Å"}, "shortest_distances_of_other_pairs_Å": {"Mn–Mn": 3.93, "Si–Si": 3.93}, "lowest_mixture_of_other_formulas": [{"formula": "Fe6Si2B", "space_group": "P-62m", "share_of_atoms": 0.562, "formation_energy_eV_per_atom": -0.267, "structure_is_by_analogy": true}, {"formula": "MnB", "space_group": "Pnma", "share_of_atoms": 0.25, "formation_energy_eV_per_atom": -0.468, "structure_is_from": "the Materials Project"}, {"formula": "Fe2B", "space_group": "I4/mcm", "share_of_atoms": 0.188, "formation_energy_eV_per_atom": -0.243, "structure_is_from": "the Materials Project"}], "energy_above_that_mixture_meV_per_atom": 31}, "measured": ["Measured on Fe4MnSiB2 (alloy, tetragonal Cr5B3 type, I4/mcm): saturation moment per atom 1.065 μB (5 K, SQUID magnetometry)."], "structure": {"cell": {"a": 5.557, "c": 10.23}, "sites": [["Mn", "4c", 0, 0, 0], ["Fe", "16l", 0.167, 0.667, 0.1393], ["Si", "4a", 0, 0, 0.25], ["B", "8h", 0.3805, 0.8805, 0]], "relaxed_in": "r²SCAN", "before_relaxation": {"source": "a calculated one from the Materials Project", "space_group": "I4/mcm", "cell": {"a": 5.53, "c": 10.277}, "sites": [["Mn", "4c", 0, 0, 0], ["Fe", "16l", 0.1687, 0.6687, 0.1361], ["Si", "4a", 0, 0, 0.25], ["B", "8h", 0.3808, 0.8808, 0]]}}, "notes_on_the_results": {"notes": ["The formation energy is relative to antiferromagnetic δ-Mn (lower in r²SCAN than its usual form), ferromagnetic bcc Fe, diamond Si and α-rhombohedral B.", "The relaxed crystal is itself among the listed phases, one from the Materials Project, and the Materials Project or the COD lists a sample in its space group."]}, "run_times": {"relaxation_and_ground_state": ["r²SCAN single point, 7 runs (16 atoms): from 21 s (75 k-points, spin-polarised) to 93 s (288 k-points, spin-polarised, light settings) on 4 vCPUs (AMD EPYC), summing to 7.3 min.", "r²SCAN single point, 17 runs (spin-polarised): from 13 s to 64 s (both of those: 16 atoms, 288 k-points, light settings) on 16 vCPUs, summing to 8.1 min.", "r²SCAN relaxation, 3 runs (spin-polarised): from 41 s (16 atoms, 245 k-points, 7 steps) to 4.2 min (32 atoms, 128 k-points, 6 steps) on 16 vCPUs, summing to 7.3 min.", "r²SCAN single point with band energies (16 atoms, 600 k-points, bands at 153 k-points, spin-polarised): 27 s on 16 vCPUs (AMD EPYC).", "Together these used 4.7 vCPU-hours."]}}